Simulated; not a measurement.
{"formula": "Mg3CdSe4", "space_group": "P-43m", "property": "spin–orbit splittings at the band edges", "method": {"name": "r²SCAN with spin–orbit coupling", "program": "dft", "known_error": "In our tests on 11 semiconductors with no atom heavier than tellurium, r²SCAN's split-off energies were typically 5% under the measured ones (in Carrier and Wei, arXiv:cond-mat/0403409), while its gaps are usually too narrow, and its spin splittings have had only one test against measurement (Sakano et al., arXiv:1205.3005)."}, "notes": ["The bands, and so the gap, were made self-consistent with spin–orbit coupling, with no atom moved.", "The remaining notes are on the crystal's structure and ground state.", "The gap in r²SCAN+rVV10 is typically 20 to 30% too narrow, by our tests."], "values": {"r²SCAN_gap_without_the_coupling_eV": 2.66, "r²SCAN_gap_with_the_coupling_eV": 2.54, "valence_top_at": "Γ", "conduction_bottom_at": "Γ", "valence_split_off_energy_eV": 0.37, "valence_spin_splitting_meV": 0, "conduction_spin_splitting_meV": 0, "conduction_spin_splitting_coefficient_α_eV_Å": "under 0.05"}, "structure": {"cell": {"a": 5.97}, "sites": [["Mg", "3c", 0, 0.5, 0.5], ["Cd", "1a", 0, 0, 0], ["Se", "4e", 0.2557, 0.2557, 0.2557]], "relaxed_in": "r²SCAN+rVV10", "starting_structure": "a calculated one, made by putting other elements into a structure from the Materials Project or the Crystallography Open Database and relaxing it with the learned potential PET-OMat"}, "ground_state": {"method": "r²SCAN+rVV10", "program": "dft", "energy_above_hull_meV_per_atom": 19, "magnetic_order": "none"}, "notes_on_the_results": {"notes": ["Without the coupling, the valence edge at Γ is a threefold level. With it, the edge there is fourfold, counting spins, and a twofold level lies 366 meV lower, which is the split-off energy.", "Without the coupling, the conduction edge isn't a threefold level that lies clear of the other bands, so it gets no split-off energy.", "Spins at the valence edge: the band's two branches lie within 1 meV of each other. At Γ the level is fourfold, or nearly, so no one Rashba coefficient describes it.", "Spins at the conduction edge: the band's two branches lie within 1 meV of each other. Near Γ they have no splitting that is linear in k, or one with a coefficient under 0.05 eV Å."]}, "run_times": {"this_property": ["r²SCAN single point, 2 runs (8 atoms): 3 s (54 k-points) and 4 s (256 k-points) on 4 vCPUs (AMD EPYC).", "r²SCAN single point with band energies, 2 runs (8 atoms, 54 k-points): 3 s (bands at 2 k-points) and 7 s (bands at 19 k-points) on 4 vCPUs (AMD EPYC).", "r²SCAN+SOC single point with band energies (8 atoms, 54 k-points, with a search for the band edges): 68 s on 16 vCPUs (AMD EPYC).", "Together these used 19 vCPU-minutes."]}}